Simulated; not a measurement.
{"formula": "HfZnGe", "space_group": "P4/nmm", "property": "relaxed structure and formation energy", "method": {"name": "r²SCAN", "program": "dft", "known_error": "On alloys and other crystals with few anions or none in our tests, it missed measured formation enthalpies by 0.05 eV per atom and volumes by 1.5% on average. Its competing phases and elements may have used any of our builds. Put on one zero, their energies agreed within 0.13 meV per atom in nine of ten, but about one magnetic run in fifty ended in another state."}, "notes": ["A learned potential took the relaxation's first steps, and DFT finished it. No distortion of lower symmetry was looked for, except any that an order of spins or orbitals brings, so the crystal may be unstable against one.", "The values with spin–orbit coupling rest on a further run, with no atom moved. All the others leave it out.", "The hull is built from a list of measured and predicted phases of these elements, in the same method. Most of those were relaxed by a learned potential and then loosely by DFT, which in a few left the potential's cell as it was.", "In our tests the cohesive energies of 22 transition metals missed by 0.4 eV per atom on average, and a compound carries its elements' errors in proportion.", "The states at the Fermi level are averaged over about 0.1 eV.", "The formation energy is relative to hcp Hf, hcp Zn and diamond Ge."], "structure": {"origin_choice": 2, "cell": {"a": 3.782, "c": 7.046}, "sites": [["Hf", "2c", 0.25, 0.25, 0.3511], ["Zn", "2a", 0.75, 0.25, 0], ["Ge", "2c", 0.25, 0.25, 0.7355]], "relaxed_in": "r²SCAN", "before_relaxation": {"source": "a calculated one from the Alexandria database", "space_group": "P2_1/m", "cell": {"a": 3.795, "b": 3.795, "c": 7.235, "beta": 90.84}, "sites": [["Hf", "2e", 0.2494, 0.25, 0.1562], ["Zn", "2e", 0.7479, 0.25, 0.5002], ["Ge", "2e", 0.2482, 0.25, 0.7763]]}}, "values": {"formation_energy_eV_per_atom": -0.41, "energy_above_hull_meV_per_atom": 53, "cohesive_energy_eV_per_atom": 4.31, "band_gap_eV": 0.0, "states_at_fermi_level_per_eV_per_atom": 0.4, "unenhanced_sommerfeld_coefficient_mJ_per_K2_per_mol_of_atoms": 0.94, "density_g_per_cm3": 10.43, "volume_Å3_per_atom": 16.79, "magnetic_order": "none", "formation_energy_with_spin_orbit_eV_per_atom": -0.411, "band_gap_with_spin_orbit_eV": 0.0, "states_at_fermi_level_with_spin_orbit_per_eV_per_atom": 0.36, "dimensions_of_bonding": 3, "is_polar": false, "nearest_neighbours_Å": {"Zn–Ge": 2.65, "Hf–Ge": 2.71}, "neighbours": {"Hf": "5 Ge (1 at 2.71 and 4 at 2.74 Å), 4 Zn at 3.11 Å and 4 Hf at 3.40 Å", "Zn": "4 Ge at 2.65 Å, 4 Zn at 2.67 Å and 4 Hf at 3.11 Å [cuboctahedron]", "Ge": "4 Zn at 2.65 Å and 5 Hf (1 at 2.71 and 4 at 2.74 Å)"}, "shortest_distances_of_other_pairs_Å": {"Ge–Ge": 3.78}, "lowest_mixture_of_other_formulas": [{"formula": "Hf5Zn39", "space_group": "C2/m", "share_of_atoms": 0.376, "formation_energy_eV_per_atom": -0.155, "structure_is_by_analogy": true}, {"formula": "Hf5Ge4", "space_group": "Pnma", "share_of_atoms": 0.372, "formation_energy_eV_per_atom": -0.763, "structure_is_from": "the Materials Project"}, {"formula": "HfGe2", "space_group": "Cmcm", "share_of_atoms": 0.252, "formation_energy_eV_per_atom": -0.479, "structure_is_from": "the Materials Project"}], "energy_above_that_mixture_meV_per_atom": 53}, "notes_on_the_results": {"notes": ["The crystal's relaxation began in space group P2_1/m with 6 atoms in the primitive cell, and ended within 0.03 Å of the higher symmetry of space group P4/nmm.", "Another structure of this formula, one built by analogy with a form of HfCuGe, in space group I4/mmm, lies 53 meV per atom below the crystal. That structure has a formation energy of −0.463 eV per atom and 16.9 Å³ per atom, and is listed with 6 atoms in its primitive cell. On its own mesh of k-points, that structure's gap is zero in r²SCAN.", "No lower state came from starting with parallel spins."]}, "run_times": {"relaxation_and_ground_state": ["The learned potential PET-MAD, first guess at the structure, which DFT may not use (6 atoms): 12 s on 4 vCPUs (AMD EPYC).", "r²SCAN single point, 4 runs (6 atoms): from 11 s (300 k-points, light settings) to 22 s (300 k-points, spin-polarised, light settings) on 4 vCPUs (Intel Xeon), summing to 66 s.", "r²SCAN relaxation, 2 runs (6 atoms): 14 s (360 k-points, 8 steps) and 21 s (810 k-points, 6 steps) on 16 vCPUs (Intel Xeon).", "r²SCAN single point with band energies (6 atoms, 432 k-points, bands at 205 k-points): 21 s on 4 vCPUs (Intel Xeon).", "r²SCAN single point with density of states (6 atoms, 216 k-points, 1,728-point k-mesh for the density of states): 20 s on 4 vCPUs (Intel Xeon).", "r²SCAN+SOC single point with density of states (6 atoms, 216 k-points, 1,728-point k-mesh for the density of states): 25 s on 16 vCPUs (Intel Xeon).", "Together these used 24 vCPU-minutes."]}}